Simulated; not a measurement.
{"formula": "CoP", "space_group": "Pnma", "property": "relaxed structure and ground state", "method": {"name": "revPBE+D3", "program": "dft", "in_general": "The crystal is relaxed with density functional theory in a plane-wave PAW code, using revPBE+D3, with spin. That is revPBE, a GGA functional, with the D3(BJ) correction for dispersion forces. DFT starts from a learned potential's guess (PET-MAD or PET-OMat) where that lies near the starting structure, and from the starting structure too where the guess goes far. A few collinear magnetic orders are tried wherever a moment survives, and the relaxation keeps the starting symmetry unless such an order lowers it. All this is at 0 K, for perfectly ordered crystals, without zero-point energy, spin–orbit coupling or a Hubbard U."}, "values": {"volume_Å3_per_atom": 10.84, "density_g_per_cm3": 6.89, "formation_energy_eV_per_atom": -0.775, "band_gap_eV": 0.0, "magnetic_order": "none"}, "structure": {"cell": {"a": 4.977, "b": 3.203, "c": 5.439}, "sites": [["Co", "4c", 0.0036, 0.25, 0.1943], ["P", "4c", 0.1876, 0.25, 0.5816]], "relaxed_in": "revPBE+D3", "starting_structure": "a measured one from the Crystallography Open Database", "before_relaxation": {"space_group": "Pnma", "cell": {"a": 5.076, "b": 3.281, "c": 5.599}, "sites": [["Co", "4c", 0.005, 0.25, 0.2], ["P", "4c", 0.19, 0.25, 0.57]]}}, "measured": ["Measured at an unlisted temperature: a = 5.076 Å, b = 3.281 Å and c = 5.599 Å (Wyckoff, Crystal Structures, volume 1, 1963; COD 9008928). The relaxed volume is 7.0% smaller. In the measured cell, the relaxed fractional coordinates put every atom within 0.07 Å of its measured place."], "notes_on_the_results": {"notes": ["Relaxed CoP: space group Pnma, 8 atoms in the primitive cell, 10.84 Å³ per atom, 6.89 g/cm³", "Neighbours: Co has 6 P (1 at 2.17, 2 at 2.23 and 3 at 2.30 Å) and 4 Co (2 at 2.56 and 2 at 2.65 Å) [CoP₆ octahedron, angles 71 to 107°]. P has 6 Co (1 at 2.17, 2 at 2.23 and 3 at 2.30 Å).", "Formation energy: −0.775 eV per atom, from ferromagnetic hcp Co (space group P6_3/mmc) and black P (space group Cmce; measured enthalpies usually start from red P or else from white P, which lies higher).", "Magnetism: no moments. No lower state came from starting with parallel or opposed spins.", "Band gap (revPBE+D3): none, so it is a metal. The density of states at the Fermi level, averaged over about 0.1 eV, is 0.48 per eV per atom."]}, "run_times": {"this_calculation": ["revPBE+D3 single point, 10 runs (8 atoms): from 5 s (400 k-points, light settings) to 17 s (400 k-points, spin-polarised, light settings) on 4 vCPUs, summing to 89 s.", "revPBE+D3 single point, 2 runs (16 atoms, spin-polarised, light settings): 9 s (200 k-points) and 14 s (192 k-points) on 16 vCPUs.", "revPBE+D3 relaxation (8 atoms, 400 k-points, 6 steps): 22 s on 4 vCPUs (Intel Xeon).", "revPBE+D3 relaxation (8 atoms, 1,008 k-points, 4 steps): 6 s on 16 vCPUs (AMD EPYC).", "revPBE+D3 single point with band energies (8 atoms, 480 k-points, bands at 405 k-points): 19 s on 4 vCPUs (Intel Xeon).", "s-dftd3, D3 dispersion energies at several volumes (8 atoms): 1 s on 4 vCPUs (AMD EPYC).", "Together these used 16 vCPU-minutes."]}}